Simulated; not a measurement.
{"material": "amorphous SiO₂/largely crystalline HfO₂ with an oxide layer of 75% V and 25% Zr", "family": "dipole layers between amorphous silica and largely crystalline hafnia", "design": {"dopant": "Zr", "codopant": "V", "share": 75}, "added_cations_1e14_per_cm2": {"V": 5.44, "Zr": 1.81}, "method": "Learned potentials made this structure. NEP89 quenched the two films, and PET-MAD relaxed them, and then, with every mass set to 25 u, melted the middle of the stack at 5000 K, held it at 3200 K for 4.5 ps, cooled it to 1400 K in 9 ps and then to 100 K, and relaxed it. r²SCAN at 500 eV (PAW, Γ point, dipole correction) then relaxed it for up to 12 steps, towards 0.12 eV/Å. Atoms tagged 0 stayed where the potentials put them, and those tagged 2 moved as one body. The undoped stacks' and crystalline oxides' values were calculated beforehand in the DFT code, with the same PAW files. A threshold shift is the vacuum step of a blank, which is the same stack with a layer of HfO₂, less this stack's.", "check_against_measurements": "This method missed its check: for six elements, differences between mean shifts were 0.32 V off, where 0.25 was allowed and predicting no change gives 0.44. That supports a large change's direction, and not its size. The other quantities are unchecked. No measured shift was compared for V. No measured shift was compared for Zr.", "limits": "There is no silicon channel, gate metal or fixed charge, and the layer was put at the interface by hand. The potentials have no explicit long-range electrostatics. PET-MAD's energies favour large dipoles more than r²SCAN's do, so it probably exaggerates differences between layers. The slab's free faces can set its gap. The melt's height is fixed by an assumed volume for each oxide, which the added thickness mostly repeats.", "note": "This is one small glass. Its step scatters from glass to glass by 0.6 to 1.2 V, depending on the layer, so only the mean of many is a prediction. A state's shares are as the DFT code divides it among the atoms, and another division would give other shares.", "zero_of_the_shifts": "The blank only adds HfO₂ to HfO₂, which should shift nothing, yet its vacuum step lies 0.26 ± 0.05 V from that of the stack with no layer, for an unknown cause. So the zero of these shifts is unsure by about that much, and those from the blank were mostly more negative than the measured ones. This layer's mean shift is negative from the blank and positive from the stack with no layer, so the calculation doesn't show which way it moves a threshold.", "threshold_shift_of_all_cells_V": {"mean": -0.141, "standard_error": 0.065, "cells": 125, "mean_from_the_stack_with_no_layer": 0.126}, "r2SCAN": {"vacuum_step_hafnia_less_silica_eV": -1.221, "slab_gap_eV": 1.943, "highest_filled_state_shares": {"O": 0.95, "Si": 0.0, "Hf": 0.05, "V": 0.0, "Zr": 0.0}, "lowest_empty_state_shares": {"O": 0.23, "Si": 0.0, "Hf": 0.03, "V": 0.73, "Zr": 0.0}, "threshold_shift_V": -0.074, "largest_force_left_eV_per_angstrom": 0.167, "dopants": {"V": {"effective_coordination_number": 3.93, "oxygen_bond_angstrom": 1.726, "share_of_its_oxygens_on_Si": 0.35, "share_of_its_oxygens_on_Hf": 0.46}, "Zr": {"effective_coordination_number": 5.98, "oxygen_bond_angstrom": 2.12, "share_of_its_oxygens_on_Si": 0.08, "share_of_its_oxygens_on_Hf": 0.83}}, "Si_O_Si_bridges": 42, "oxygens_on_one_Si": 12, "O_O_bonds": 0}, "structure_from_the_learned_potentials": {"cell_angstrom": [10.5, 10.5, 30.0], "elements": "O O Si O O O O Si O O O Si O O O Si O Si Si O O O O O O O Si O Si Si O O O Si O O Si O Si O Si O O O O Si O O Si O Si O O O O Si O O Si O O Si Si O O Si Si O Si Si O O O O Hf O O O O O O O O O Hf Hf O Hf Hf O O Hf O Hf O O O Hf O Hf Hf O O O O O O Hf Hf O O O Hf Hf O O Hf O Hf O O Hf O O O Hf O O O O Hf Hf O Hf O O O Hf O O O O Hf Hf O O O V O O V O O O O O V Zr V O O O O O V O Zr O O V O", "tags": "100010011000011001001011001001101010111110011001111100111000010011110011221211122212221211122112112121212221221112121211222212211112221121112121111111111111111111111111111", "positions_angstrom": [[6.324, 9.304, 9.981], [10.329, 9.98, 5.599], [3.38, 1.358, 6.302], [6.757, 5.049, 8.496], [0.712, 9.363, 10.086], [6.169, 8.656, 5.799], [4.841, 9.188, 7.981], [3.137, 8.523, 12.124], [4.672, 4.57, 15.736], [3.032, 5.545, 5.374], [8.821, 7.913, 5.675], [7.364, 7.682, 6.342], [7.902, 3.769, 6.527], [7.898, 7.389, 10.522], [2.538, 2.61, 10.232], [0.332, 0.782, 6.417], [10.494, 8.426, 7.707], [3.862, 2.174, 9.364], [10.331, 9.633, 8.796], [9.469, 2.91, 8.523], [7.473, 3.06, 10.085], [4.723, 3.605, 9.123], [3.197, 6.897, 12.318], [4.584, 0.797, 9.92], [10.488, 4.592, 6.819], [1.016, 7.548, 5.408], [9.077, 3.484, 9.988], [3.54, 8.05, 6.036], [9.413, 3.357, 6.962], [9.249, 9.045, 16.195], [9.552, 9.187, 14.63], [0.295, 0.471, 8.021], [7.356, 10.213, 13.739], [10.304, 8.426, 6.077], [3.75, 9.347, 13.399], [1.853, 0.997, 5.982], [0.226, 8.738, 11.499], [10.181, 9.966, 17.158], [1.366, 3.689, 10.623], [8.46, 5.926, 12.747], [8.988, 10.202, 13.499], [9.912, 2.078, 6.095], [6.963, 6.157, 6.039], [5.979, 4.935, 11.041], [1.106, 4.687, 9.358], [3.625, 4.202, 6.14], [1.872, 6.428, 7.539], [1.572, 8.874, 12.333], [7.608, 8.523, 9.406], [3.81, 8.921, 10.673], [6.22, 4.084, 9.672], [9.48, 9.588, 12.096], [3.558, 1.579, 7.909], [3.666, 2.724, 5.45], [1.818, 4.586, 11.916], [4.811, 9.7, 9.598], [3.404, 1.182, 15.356], [4.324, 0.111, 5.835], [2.386, 6.914, 6.056], [5.187, 4.408, 6.507], [7.48, 7.823, 7.942], [8.909, 6.366, 11.25], [4.714, 9.126, 6.38], [2.556, 3.998, 7.363], [4.687, 4.313, 19.137], [8.208, 4.919, 14.004], [2.797, 5.439, 12.906], [10.384, 2.994, 10.889], [6.7, 4.818, 6.884], [1.29, 4.928, 7.775], [9.044, 5.081, 10.284], [8.78, 9.642, 9.264], [6.401, 5.774, 24.562], [1.151, 8.528, 22.801], [3.178, 8.162, 18.478], [1.142, 5.8, 22.61], [1.176, 7.504, 18.826], [7.666, 9.472, 16.426], [9.922, 1.797, 20.628], [4.655, 8.53, 22.79], [4.653, 0.555, 22.605], [6.401, 0.524, 24.557], [2.878, 9.955, 21.041], [2.898, 5.775, 24.556], [9.904, 9.648, 23.099], [8.149, 1.811, 24.194], [3.142, 6.611, 17.0], [8.15, 7.06, 24.192], [1.193, 0.727, 20.524], [9.55, 7.56, 16.723], [0.67, 1.981, 15.887], [4.651, 1.813, 24.188], [4.65, 3.278, 22.799], [4.475, 0.58, 20.457], [6.072, 1.982, 20.217], [9.901, 8.213, 24.626], [6.445, 7.242, 20.871], [8.439, 5.951, 17.174], [6.399, 8.215, 24.613], [4.744, 5.921, 20.456], [4.65, 7.065, 24.183], [6.338, 10.008, 20.976], [6.398, 2.965, 24.623], [10.114, 9.773, 20.91], [1.147, 3.276, 22.798], [9.898, 5.771, 24.562], [8.157, 8.525, 22.801], [8.115, 6.038, 20.528], [9.896, 4.395, 23.092], [9.897, 2.963, 24.619], [6.456, 4.624, 20.978], [2.305, 5.502, 14.478], [8.039, 0.952, 20.472], [2.897, 4.396, 23.092], [5.029, 7.197, 18.76], [2.904, 8.214, 24.613], [10.016, 8.688, 19.205], [9.904, 0.522, 24.57], [4.484, 2.539, 16.466], [8.126, 7.406, 18.825], [2.898, 2.964, 24.619], [2.904, 9.647, 23.088], [8.156, 0.549, 22.614], [4.652, 5.8, 22.606], [2.912, 1.965, 20.621], [1.149, 1.811, 24.19], [2.905, 0.523, 24.555], [1.38, 9.998, 18.932], [3.077, 7.165, 20.372], [4.671, 9.661, 19.018], [2.846, 3.4, 19.204], [6.401, 4.396, 23.093], [8.147, 3.271, 22.799], [1.148, 7.062, 24.19], [9.689, 4.589, 20.825], [5.982, 1.321, 15.689], [8.148, 5.799, 22.61], [1.278, 6.18, 20.459], [1.243, 4.655, 19.174], [2.96, 4.699, 20.968], [1.146, 0.553, 22.61], [5.174, 9.354, 15.431], [6.407, 9.648, 23.088], [6.446, 8.619, 19.411], [5.303, 2.458, 11.993], [9.587, 1.194, 13.661], [8.545, 2.044, 16.007], [9.73, 2.362, 15.008], [9.532, 4.009, 14.3], [1.594, 10.028, 14.883], [3.148, 5.22, 16.05], [2.922, 9.492, 16.833], [1.099, 2.064, 18.695], [10.317, 7.174, 11.372], [9.912, 7.138, 20.595], [3.733, 1.757, 18.116], [3.202, 9.987, 15.008], [10.04, 3.406, 19.158], [6.522, 10.274, 15.317], [8.145, 9.948, 19.186], [9.662, 4.534, 17.508], [7.764, 5.693, 15.349], [6.991, 3.909, 13.58], [2.678, 3.822, 16.967], [5.636, 3.932, 12.456], [7.416, 5.025, 18.799], [1.463, 0.54, 17.127], [8.118, 2.604, 19.18], [6.147, 3.026, 17.589], [6.482, 3.473, 19.146], [4.176, 4.609, 13.084]]}, "structure_after_r2SCAN": {"cell_angstrom": [10.5, 10.5, 30.0], "elements": "O O Si O O O O Si O O O Si O O O Si O Si Si O O O O O O O Si O Si Si O O O Si O O Si O Si O Si O O O O Si O O Si O Si O O O O Si O O Si O O Si Si O O Si Si O Si Si O O O O Hf O O O O O O O O O Hf Hf O Hf Hf O O Hf O Hf O O O Hf O Hf Hf O O O O O O Hf Hf O O O Hf Hf O O Hf O Hf O O Hf O O O Hf O O O O Hf Hf O Hf O O O Hf O O O O Hf Hf O O O V O O V O O O O O V Zr V O O O O O V O Zr O O V O", "tags": "100010011000011001001011001001101010111110011001111100111000010011110011221211122212221211122112112121212221221112121211222212211112221121112121111111111111111111111111111", "positions_angstrom": [[6.375, 9.398, 9.939], [10.329, 9.98, 5.599], [3.38, 1.358, 6.302], [6.757, 5.049, 8.496], [0.868, 9.358, 9.976], [6.169, 8.656, 5.799], [4.841, 9.188, 7.981], [3.32, 8.338, 12.074], [5.076, 4.615, 15.482], [3.032, 5.545, 5.374], [8.821, 7.913, 5.675], [7.364, 7.682, 6.342], [7.902, 3.769, 6.527], [7.893, 7.417, 10.502], [2.53, 2.615, 10.233], [0.332, 0.782, 6.417], [10.494, 8.426, 7.707], [3.847, 2.176, 9.359], [10.331, 9.633, 8.796], [9.469, 2.91, 8.523], [7.481, 3.044, 10.05], [4.723, 3.605, 9.123], [3.439, 6.71, 12.225], [4.543, 0.793, 9.939], [10.488, 4.592, 6.819], [1.016, 7.548, 5.408], [9.072, 3.493, 9.971], [3.54, 8.05, 6.036], [9.413, 3.357, 6.962], [9.723, 9.221, 15.994], [9.999, 9.378, 14.432], [0.295, 0.471, 8.021], [7.758, 10.396, 13.572], [10.304, 8.426, 6.077], [3.968, 9.112, 13.362], [1.853, 0.997, 5.982], [0.427, 8.674, 11.365], [10.659, 10.18, 16.907], [1.353, 3.692, 10.62], [8.595, 6.023, 12.659], [9.376, 10.345, 13.303], [9.912, 2.078, 6.095], [6.963, 6.157, 6.039], [6.003, 4.855, 11.071], [1.106, 4.686, 9.354], [3.625, 4.202, 6.14], [1.872, 6.428, 7.539], [1.747, 8.66, 12.254], [7.618, 8.549, 9.39], [3.921, 8.824, 10.633], [6.228, 4.067, 9.663], [9.735, 9.608, 11.934], [3.558, 1.579, 7.909], [3.666, 2.724, 5.45], [1.786, 4.59, 11.917], [4.839, 9.707, 9.581], [3.76, 1.208, 15.637], [4.324, 0.111, 5.835], [2.386, 6.914, 6.056], [5.187, 4.408, 6.507], [7.48, 7.823, 7.942], [8.967, 6.405, 11.139], [4.714, 9.126, 6.38], [2.556, 3.998, 7.363], [5.297, 4.542, 18.951], [8.388, 5.036, 13.924], [2.925, 5.299, 12.846], [10.365, 3.017, 10.889], [6.7, 4.818, 6.884], [1.29, 4.928, 7.775], [9.025, 5.096, 10.204], [8.808, 9.649, 9.291], [6.998, 6.052, 24.305], [1.748, 8.806, 22.544], [3.783, 8.3, 18.262], [1.739, 6.078, 22.353], [1.748, 7.725, 18.608], [8.117, 9.577, 16.248], [10.535, 2.08, 20.382], [5.252, 8.808, 22.533], [5.25, 0.833, 22.348], [6.998, 0.802, 24.3], [3.48, 10.206, 20.741], [3.495, 6.054, 24.299], [10.5, 9.926, 22.842], [8.746, 2.089, 23.938], [3.673, 6.617, 16.869], [8.746, 7.338, 23.935], [1.784, 0.968, 20.271], [10.118, 7.744, 16.463], [1.003, 2.225, 15.698], [5.248, 2.091, 23.931], [5.246, 3.557, 22.542], [5.048, 0.853, 20.12], [6.729, 2.242, 20.043], [10.497, 8.491, 24.37], [7.042, 7.508, 20.601], [9.017, 6.153, 16.97], [6.995, 8.493, 24.357], [5.364, 6.173, 20.213], [5.247, 7.343, 23.926], [6.897, 10.26, 20.674], [6.995, 3.243, 24.366], [10.675, 10.062, 20.659], [1.743, 3.554, 22.542], [10.495, 6.049, 24.305], [8.754, 8.803, 22.544], [8.724, 6.318, 20.294], [10.493, 4.673, 22.835], [10.494, 3.241, 24.362], [7.07, 4.879, 20.73], [2.562, 5.483, 14.443], [8.65, 1.198, 20.227], [3.494, 4.674, 22.835], [5.64, 7.384, 18.491], [3.501, 8.492, 24.356], [10.608, 8.942, 18.972], [10.501, 0.8, 24.314], [5.028, 2.649, 16.426], [8.74, 7.655, 18.587], [3.495, 3.242, 24.362], [3.5, 9.925, 22.831], [8.753, 0.827, 22.357], [5.249, 6.078, 22.349], [3.451, 2.23, 20.51], [1.746, 2.089, 23.934], [3.502, 0.801, 24.299], [1.909, 10.245, 18.648], [3.672, 7.394, 20.119], [5.223, 9.847, 18.691], [3.469, 3.639, 19.106], [6.998, 4.674, 22.836], [8.744, 3.55, 22.542], [1.744, 7.34, 23.934], [10.313, 4.881, 20.566], [6.4, 1.467, 15.52], [8.745, 6.077, 22.353], [1.837, 6.419, 20.222], [1.846, 4.883, 18.953], [3.553, 4.98, 20.738], [1.743, 0.831, 22.353], [5.617, 9.529, 15.192], [7.004, 9.926, 22.831], [7.037, 8.875, 19.126], [5.726, 2.309, 12.094], [10.021, 1.328, 13.391], [8.897, 1.982, 15.721], [10.064, 2.467, 14.768], [9.713, 4.099, 14.121], [1.981, 10.385, 14.585], [3.578, 5.243, 15.918], [3.21, 9.337, 16.476], [1.729, 2.281, 18.449], [10.399, 7.164, 11.144], [10.499, 7.429, 20.391], [4.562, 1.961, 18.241], [3.523, 10.003, 14.886], [10.667, 3.649, 18.918], [6.968, 10.421, 15.153], [8.73, 10.204, 18.926], [10.239, 4.721, 17.243], [8.107, 5.872, 15.268], [7.113, 4.074, 13.606], [3.238, 3.84, 16.9], [5.77, 3.831, 12.492], [8.035, 5.274, 18.587], [1.907, 0.804, 16.849], [8.738, 2.845, 18.933], [6.75, 3.289, 17.386], [7.11, 3.705, 18.954], [4.128, 4.218, 12.925]]}, "run_times": ["melt and quench of 2 cells with the learned potential PET-MAD, 64 runs (171 atoms): 2,370 to 6,006 s each on 4 vCPUs (AMD EPYC, Intel Xeon).", "r²SCAN relaxation, 128 runs (171 atoms): 114 to 1,258 s each on 16 vCPUs (AMD EPYC, Intel Xeon).", "HSE06 single point, 3 runs (171 atoms): 1,173 to 1,382 s each on 16 vCPUs (Intel Xeon)."]}